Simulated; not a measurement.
{"formula": "SrRhSi2", "space_group": "R-3m", "property": "orbital make-up of the electronic states", "method": {"name": "r²SCAN, with Löwdin's projections of the states", "program": "our DFT code", "known_error": "In our tests on 61 crystals, our DFT code and VASP agreed within 0.05 eV on a centre and 1 point on a share nine times in ten, but another choice of orbitals often changes a share by 10 to 60% of itself, and typically moves a centre by 0.1 eV, or by 0.3 for an early metal's d and 0.7 for a metal's p."}, "notes": ["Our DFT code projects the states on free atoms' orbitals, made orthogonal by Löwdin's method, and our own script averages over energy, so counts and shares are approximate.", "A shell's centre is the mean energy of the middle 80% of its filled states, over all its element's atoms, and its marks are the means around their 10% and 90% points. Its count includes its share of the bonds, so a formally empty shell has one too.", "Energies are from the Fermi level, and states are counted down to −12 eV, or −17 for Si 3p. A shell may have gaps between its marks, so its centre is a mean and needn't be a level. Weight in a distant band can pull a mark far out, and the centre too.", "Densities of states are of both spins, and are converged to about 5%, except beside narrow peaks and in dips. Those at the Fermi level are averaged over about 0.1 eV, so beside a steep edge they take in its tail.", "The rest of the states lies in shells that aren't named, such as most elements' outer s, or in no orbital, as between the atoms. Most metals' empty p shells aren't projected on, so their neighbours' counts and shares take in part of that weight.", "The empty d shell of Sr is projected on for the shares, and not for the counts.", "The d shell of Sr is wide enough to take in part of the neighbours' states, so its weight at the Fermi level can be too high."], "structure": {"cell": {"a": 4.075, "c": 16.776}, "sites": [["Sr", "3a", 0, 0, 0], ["Rh", "3b", 0, 0, 0.5], ["Si", "6c", 0, 0, 0.2045]], "relaxed_in": "r²SCAN", "starting_structure": "a calculated one from the Alexandria database"}, "values": {"filled_shells": {"Rh 4d": {"electrons_per_atom": 8.5, "centre_eV": -3.11, "lower_mark_eV": -5.8, "upper_mark_eV": -1.3}, "Si 3p": {"electrons_per_atom": 3.0, "centre_eV": -3.24, "lower_mark_eV": -7.2, "upper_mark_eV": -0.4}}, "states_at_the_fermi_level_per_eV_per_atom": 0.61, "mean_states_per_eV_per_atom_in_ranges_from_the_fermi_level": {"−1.5 to 0 eV": 0.51, "−0.3 to 0 eV": 0.75, "0 to 0.3 eV": 0.48, "0 to 1.5 eV": 0.34}, "shares_at_the_fermi_level_percent": {"Si 3p": 41, "Rh 4d": 30, "Sr 4d": 20, "the rest": 9}, "states_at_the_fermi_level_per_eV_per_atom_of_its_element": {"Sr 4d": 0.48, "Rh 4d": 0.72, "Si 3p": 0.5}}, "ground_state": {"method": "r²SCAN", "program": "our DFT code", "energy_above_hull_meV_per_atom": 75, "magnetic_order": "none"}, "notes_on_the_results": {"notes": ["Within 1.5 eV of the Fermi level the density of states, per eV and atom and averaged over about 0.1 eV, is highest (0.80) at −0.20 eV. It stays above half of that from −0.68 to +0.23 eV. Within 1.5 eV of the Fermi level it is lowest (0.27) at +1.05 eV.", "The remaining notes are on the crystal's structure and ground state.", "Another structure of this formula, one from Alexandria in space group P2_1/m, lies 57 meV per atom below the crystal."]}, "run_times": {"this_property": ["Our DFT code, r²SCAN single point with density of states, 2 runs (4 atoms, 10×10×10 k-mesh, 19×19×19 k-mesh for the density of states): 7 to 13 s each on 16 vCPUs.", "Of these, the runs added for the analysis of the shells (methods run: r²SCAN) used 3.5 vCPU-minutes.", "Of these, the runs added for the analysis of the Fermi level (methods run: r²SCAN) used 1.9 vCPU-minutes.", "A calculation may also rest on runs that weren't added for it."]}}